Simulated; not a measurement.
{"series": "Na on C's site in 4H-SiC, at each charge, as a scatterer of heat", "what_changes": "the charge", "about": "These values are gathered from the members' own records, and the series may have further members that aren't given here. A pair of members is compared in the methods that have both. The methods disagree on it if two put it in opposite orders, each by more than any stated margin, and it's otherwise too close to tell if one is within that margin. Signs are counted likewise. A percentage is null where the mean size is within the margin. Agreement between methods doesn't show that they're right.", "quantities": [{"quantity": "the thermal resistivity that 1e20 defects per cm³ add at 300 K, in m K/kW", "methods_and_checks": ["Each value is from VASP's force constants in that method, our T-matrix for one defect, and phono3py's Boltzmann equation, with our own sum over the three lowest branches. HSE06 and PBEsol take part of their force constants from r²SCAN, so the three aren't independent. Scattering by free carriers is left out, and for dopants that give them the measured added resistivity is typically four times r²SCAN's. For other impurities r²SCAN's is typically off by a factor of 1.6, either way. Both missed our pass mark of 1.5. Defects nearly always lower the conductivity, so the tally of signs says little here."], "members": [{"member": "a charge of +3", "note": "It's rough in PBEsol, for a reason that its own record gives. It's at 2b (0.3333, 0.6667, 0.4381). In r²SCAN the guest has moved 1.3 Å off the site of the C that it replaces, so it isn't a plain substitution, and is more like an interstitial beside a vacancy.", "r²SCAN": 5.42, "HSE06": 5.78, "PBEsol": 5.83}, {"member": "a charge of +2", "note": "It's rough in HSE06 and PBEsol, for a reason that its own record gives. It's at 2b (0.3333, 0.6667, 0.4381). In r²SCAN the guest has moved 1.2 Å off the site of the C that it replaces, so it isn't a plain substitution, and is more like an interstitial beside a vacancy.", "r²SCAN": 4.95, "HSE06": 5.32, "PBEsol": 5.53}], "agreement": {"all methods": {"on_each_member's_sign": {"agree": 2, "disagree": 0}, "on_each_pair's_order": {"agree": 1, "disagree": 0}}, "HSE06 against r²SCAN": {"on_each_member's_sign": {"agree": 2, "disagree": 0}, "on_each_pair's_order": {"agree": 1, "disagree": 0}, "mean_difference": 0.365, "mean_absolute_difference_as_percent_of_the_mean_size": 7.0, "mean_absolute_difference_in_changes_between_members_as_percent_of_their_mean_size": 2.1}, "PBEsol against r²SCAN": {"on_each_member's_sign": {"agree": 2, "disagree": 0}, "on_each_pair's_order": {"agree": 1, "disagree": 0}, "mean_difference": 0.495, "mean_absolute_difference_as_percent_of_the_mean_size": 9.5, "mean_absolute_difference_in_changes_between_members_as_percent_of_their_mean_size": 36.2}}}, {"quantity": "the fall in the conductivity, as a mean over directions, at 300 K with 1e20 defects per cm³, in per cent", "methods_and_checks": ["Each value is from VASP's force constants in that method, our T-matrix for one defect, and phono3py's Boltzmann equation, with our own sum over the three lowest branches. HSE06 and PBEsol take part of their force constants from r²SCAN, so the three aren't independent. Scattering by free carriers is left out, and for dopants that give them the measured added resistivity is typically four times r²SCAN's. For other impurities r²SCAN's is typically off by a factor of 1.6, either way. Both missed our pass mark of 1.5. Defects nearly always lower the conductivity, so the tally of signs says little here."], "members": [{"member": "a charge of +3", "note": "It's rough in PBEsol, for a reason that its own record gives. It's at 2b (0.3333, 0.6667, 0.4381). In r²SCAN the guest has moved 1.3 Å off the site of the C that it replaces, so it isn't a plain substitution, and is more like an interstitial beside a vacancy.", "r²SCAN": 69.1, "HSE06": 72.4, "PBEsol": 70.7}, {"member": "a charge of +2", "note": "It's rough in HSE06 and PBEsol, for a reason that its own record gives. It's at 2b (0.3333, 0.6667, 0.4381). In r²SCAN the guest has moved 1.2 Å off the site of the C that it replaces, so it isn't a plain substitution, and is more like an interstitial beside a vacancy.", "r²SCAN": 67.1, "HSE06": 70.7, "PBEsol": 69.6}], "agreement": {"margin": 1.0, "all methods": {"on_each_member's_sign": {"agree": 2, "disagree": 0}, "on_each_pair's_order": {"agree": 1, "disagree": 0}}, "HSE06 against r²SCAN": {"on_each_member's_sign": {"agree": 2, "disagree": 0}, "on_each_pair's_order": {"agree": 1, "disagree": 0}, "mean_difference": 3.45, "mean_absolute_difference_as_percent_of_the_mean_size": 5.1, "mean_absolute_difference_in_changes_between_members_as_percent_of_their_mean_size": 15.0}, "PBEsol against r²SCAN": {"on_each_member's_sign": {"agree": 2, "disagree": 0}, "on_each_pair's_order": {"agree": 1, "disagree": 0}, "mean_difference": 2.05, "mean_absolute_difference_as_percent_of_the_mean_size": 3.0, "mean_absolute_difference_in_changes_between_members_as_percent_of_their_mean_size": 45.0}}}, {"quantity": "the guest's mean stiffness against being moved alone, as a change in per cent from that of the atom that it replaces", "methods_and_checks": ["Each value is from VASP's force constants in that method, our T-matrix for one defect, and phono3py's Boltzmann equation, with our own sum over the three lowest branches. HSE06 and PBEsol take part of their force constants from r²SCAN, so the three aren't independent. Scattering by free carriers is left out, and for dopants that give them the measured added resistivity is typically four times r²SCAN's. For other impurities r²SCAN's is typically off by a factor of 1.6, either way. Both missed our pass mark of 1.5."], "members": [{"member": "a charge of +3", "note": "It's rough in PBEsol, for a reason that its own record gives. It's at 2b (0.3333, 0.6667, 0.4381). In r²SCAN the guest has moved 1.3 Å off the site of the C that it replaces, so it isn't a plain substitution, and is more like an interstitial beside a vacancy.", "r²SCAN": -58.0, "HSE06": -61.0, "PBEsol": -62.0}, {"member": "a charge of +2", "note": "It's rough in HSE06 and PBEsol, for a reason that its own record gives. It's at 2b (0.3333, 0.6667, 0.4381). In r²SCAN the guest has moved 1.2 Å off the site of the C that it replaces, so it isn't a plain substitution, and is more like an interstitial beside a vacancy.", "r²SCAN": -61.0, "HSE06": -63.0, "PBEsol": -64.0}], "agreement": {"margin": 2.0, "all methods": {"on_each_member's_sign": {"agree": 2, "disagree": 0}, "on_each_pair's_order": {"agree": 0, "disagree": 0, "too_close_to_tell": 1}}, "HSE06 against r²SCAN": {"on_each_member's_sign": {"agree": 2, "disagree": 0}, "on_each_pair's_order": {"agree": 0, "disagree": 0, "too_close_to_tell": 1}, "mean_difference": -2.5, "mean_absolute_difference_as_percent_of_the_mean_size": 4.2, "mean_absolute_difference_in_changes_between_members_as_percent_of_their_mean_size": 33.3}, "PBEsol against r²SCAN": {"on_each_member's_sign": {"agree": 2, "disagree": 0}, "on_each_pair's_order": {"agree": 0, "disagree": 0, "too_close_to_tell": 1}, "mean_difference": -3.5, "mean_absolute_difference_as_percent_of_the_mean_size": 5.9, "mean_absolute_difference_in_changes_between_members_as_percent_of_their_mean_size": 33.3}}}]}